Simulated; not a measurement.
{"formula": "MgIrPdZn", "space_group": "Pmmm", "property": "Bader charges", "method": {"name": "r²SCAN, with Bader's analysis of the density", "program": "our DFT code", "known_error": "In our tests on over 100 crystals, our DFT code's and VASP's mean charges of an element differed by 0.01 e in the median, and by about 0.3 e at most, in perchlorates, where our DFT code's match a calculation with all the electrons."}, "notes": ["A Bader charge is not an oxidation state: in a salt it's usually smaller, and in an alloy it also counts how the atoms share the space.", "Our own script averages the atoms' charges, and gives any maximum of the density on a bond between two like atoms of a non-metal or metalloid to those atoms.", "Electrons between the atoms, as in an electride, count as an atom's unless the density has a maximum there.", "The values leave out spin–orbit coupling."], "structure": {"cell": {"a": 3.126, "b": 4.226, "c": 4.313}, "sites": [["Mg", "1a", 0, 0, 0], ["Ir", "1d", 0.5, 0, 0.5], ["Pd", "1f", 0.5, 0.5, 0], ["Zn", "1g", 0, 0.5, 0.5]], "relaxed_in": "r²SCAN", "starting_structure": "a calculated one from the Alexandria database"}, "values": {"mean_charges_e": {"Mg": 1.61, "Ir": -1.28, "Pd": -0.77, "Zn": 0.44}, "mean_basin_volumes_Å3": {"Mg": 4.9, "Ir": 22.2, "Pd": 18.8, "Zn": 11.1}}, "ground_state": {"method": "r²SCAN", "program": "our DFT code", "energy_above_hull_meV_per_atom": 11, "magnetic_order": "none"}, "run_times": {"this_property": ["Our DFT code, r²SCAN single point with Bader charges (4 atoms, 3,630 k-points): 43 s on 4 vCPUs (AMD EPYC)."]}}